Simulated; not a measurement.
{"reaction": "CH3Br → CH2Br + H", "what": "Loss of H from bromomethane as a radical, in the gas", "about": "Each species is calculated as one uncharged molecule in vacuum, in its lowest form found, whatever its form in a real solid, liquid or vapour. Molecules are chosen to fill series, and some have never been made.", "series": ["Loss of H from MH3Br as a radical, in the gas", "Loss of H from CH3Z as a radical, in the gas", "Loss of H from CHₙBr₄₋ₙ as a radical, in the gas"], "method": {"program": "The DFT code, in Gaussian basis sets, with all electrons and scalar relativity (X2C).", "structures": "Shapes, conformers and spins were searched with the learned potential OrbMol-v2. The lowest few of each spin were then relaxed in PBE0-D3(BJ), which also gave the harmonic vibrations. That used x2c-TZVPPall on C and H, and the energies' basis on other atoms.", "energies": "Single points on those structures, each with a search for lower electronic states, in x2c-TZVPPall (quadruple zeta from K on) with added diffuse functions, and with no counterpoise correction. Open shells are unrestricted, and so is a singlet where that lowers it. Each species has the spin that is lowest in ωB97M-V, which is the main method. ωB97M(2) is a double hybrid.", "CCSD(T)": "On restricted Hartree–Fock orbitals, in x2c-TZVPPall, plus MP2's change on going to x2c-QZVPPall with added diffuse functions. Hf to Hg instead have cc-pwCVTZ-PP and cc-pwCVQZ-PP, with core potentials. The valence is correlated, with any shells just under it, and the rest is frozen. It isn't extrapolated to a complete basis.", "thermal_terms": "An ideal gas at 1 bar, of rigid rotors with PBE0-D3(BJ)'s unscaled harmonic vibrations. The entropy of modes under about 100 cm⁻¹ is damped by Grimme's formula. Only one conformer counts, so entropies and free energies of floppy molecules are rough. All the methods share these terms, and the spin–orbit shift.", "charges_and_bond_orders": "Intrinsic charges and spin populations come from the DFT code's own form of intrinsic atomic orbitals, and bond orders are Wiberg–Mayer indices in similar orbitals.", "spin_orbit_coupling": "Only degenerate radicals' first-order lowering is counted, from their PBE0 orbitals, or for a free atom from the DFT code's built-in PBE atom."}, "check_against_measurements": "On 36 measured main-group bond enthalpies (nearly all to H, halogens or alkyls, and none of them to Ga or In), ωB97M-V is off by a mean of 10 kJ/mol (3.1%), and passes the marks that were set beforehand. Its changes between like molecules are 18% off, and 40 of the 40 clear ones have the right sign. The other methods' mean errors are PBE0-D3(BJ) 4.7% on 39, r²SCAN-D4 5.4% on 39, ωB97M(2) 3.3%, CCSD(T) 3.3% on 38. Cases that the two ωB97M functionals were probably fitted to don't count for those.", "check_of_the_search": "Of 139 random reactions that were searched again, with 2.5 times the effort and other random starts, 0 of 263 species and 2 of 32 saddles came out over 4 kJ/mol lower. The largest fall in a barrier was 41 kJ/mol (13%). The reaction enthalpies moved by a mean of 0.1 kJ/mol (0.04%). That leaves out 1 whose repeat hadn't ended.", "products_less_reactants": {"enthalpy_at_298_K_kJ_per_mol": {"ωB97M-V": 420.6, "PBE0-D3(BJ)": 405.8, "r²SCAN-D4": 399.3, "ωB97M(2)": 422.5, "CCSD(T)": 420.3}, "agreement": "The 5 values agree on its sign. They span 23 kJ/mol, or 6% of ωB97M-V's.", "its_parts_kJ_per_mol": {"ωB97M-V electronic energy": 452.6, "spin–orbit shift": 0.0, "PBE0-D3(BJ) zero-point energy": -39.6, "heating to 298 K": 7.6}, "PBE0-D3(BJ)_entropy_at_298_K_J_per_mol_K": 130, "ωB97M-V_Gibbs_energy_at_1_bar_kJ_per_mol": {"298 K": 382, "500 K": 355, "700 K": 326}, "D3(BJ)_dispersion's_part_of_PBE0's_value_kJ_per_mol": 1.1}, "the_broken_bond_in_PBE0-D3(BJ)": {"ligand": "H", "distances_Å": {"C–H": 1.085}, "bond_order": 0.94, "relaxed_force_constant_N_per_m": 549, "ligand's_intrinsic_charge_e": 0.21, "ligand's_Bader_charge_e": 0.05, "electronic_energy_to_part_the_unrelaxed_fragments_kJ_per_mol": 464, "their_relaxation_afterwards_kJ_per_mol": {"the rest": -26, "the ligand": 0}}, "ceilings_on_the_rate": {"method": "A rough ceiling, as no path was searched: the equilibrium constant, times the rate at which the two products would rejoin if every collision of hard spheres 5 Å across did so, and at most kT/h. A barrier to rejoining, a change of spin or the need to line up makes the real rate lower, perhaps by powers of ten. It's the forward rate alone, in the high-pressure limit, so a small molecule at a reactor's pressure can be far slower, and a surface far faster. The rates aren't checked against measurements, and an error of 10 kJ/mol changes one 8-fold at 300 °C. The methods share their entropies, whose error can be tenfold too, and isn't in the spread.", "200 °C": {"log10_of_the_rate_per_s": {"ωB97M-V": -29.0, "PBE0-D3(BJ)": -27.3, "r²SCAN-D4": -26.6, "ωB97M(2)": -29.2, "CCSD(T)": -29.0}, "spread_across_methods_in_powers_of_ten": 2.6, "in_ωB97M-V": {"set_by": "the products' parting", "ΔH_kJ_per_mol": 425, "log10_of_the_prefactor_of_exp(−ΔH/RT)_per_s": 17.9}}, "300 °C": {"log10_of_the_rate_per_s": {"ωB97M-V": -20.8, "PBE0-D3(BJ)": -19.5, "r²SCAN-D4": -18.9, "ωB97M(2)": -21.0, "CCSD(T)": -20.8}, "spread_across_methods_in_powers_of_ten": 2.1, "in_ωB97M-V": {"set_by": "the products' parting", "ΔH_kJ_per_mol": 427, "log10_of_the_prefactor_of_exp(−ΔH/RT)_per_s": 18.0}}, "400 °C": {"log10_of_the_rate_per_s": {"ωB97M-V": -15.1, "PBE0-D3(BJ)": -13.9, "r²SCAN-D4": -13.4, "ωB97M(2)": -15.2, "CCSD(T)": -15.1}, "spread_across_methods_in_powers_of_ten": 1.8, "in_ωB97M-V": {"set_by": "the products' parting", "ΔH_kJ_per_mol": 428, "log10_of_the_prefactor_of_exp(−ΔH/RT)_per_s": 18.1}}}, "species": [{"species": "CH3Br", "name": "bromomethane", "formula": "CH3Br", "spin": "singlet", "starts_relaxed": {"by the learned potential": 16, "by DFT, until clearly higher": 3}, "in_PBE0-D3(BJ)": {"bonds_to_the_centre": [{"ligand": "H", "count": 3, "distances_Å": {"C–H": 1.085}, "bond_order": 0.94, "relaxed_force_constant_N_per_m": 549, "ligand's_intrinsic_charge_e": 0.21}, {"ligand": "Br", "count": 1, "distances_Å": {"C–Br": 1.932}, "bond_order": 1.01, "relaxed_force_constant_N_per_m": 270, "ligand's_intrinsic_charge_e": -0.07}], "angles_degrees": {"Br–C–H": [108], "H–C–H": [111]}, "centre's_charge_e": {"intrinsic": -0.57, "Bader": 0.0}, "dipole_moment_D": 1.84, "highest_filled_level_eV": -7.93, "orbital_gap_eV": 7.49, "zero_point_energy_kJ_per_mol": 97.7, "entropy_at_298_K_J_per_mol_K": 246, "strongest_harmonic_infrared_bands_[cm⁻¹,km/mol]": [[631, 10], [965, 9], [1328, 15], [1469, 13], [3096, 15]], "atoms_Å": "C 0.000 0.000 0.000; H 0.785 -0.595 -0.455; H 0.281 1.047 0.043; H -0.250 -0.376 0.987; Br -1.575 -0.147 -1.109"}}, {"species": "CH2Br", "name": "bromodihydridocarbon", "formula": "CH2Br", "spin": "doublet", "⟨S²⟩_in_ωB97M-V": 0.755, "starts_relaxed": {"by the learned potential": 16, "by DFT, until clearly higher": 3}, "in_PBE0-D3(BJ)": {"bonds_to_the_centre": [{"ligand": "H", "count": 2, "distances_Å": {"C–H": 1.077}, "bond_order": 0.93, "relaxed_force_constant_N_per_m": 584, "ligand's_intrinsic_charge_e": 0.21}, {"ligand": "Br", "count": 1, "distances_Å": {"C–Br": 1.84}, "bond_order": 1.24, "relaxed_force_constant_N_per_m": 353, "ligand's_intrinsic_charge_e": 0.08}], "angles_degrees": {"Br–C–H": [118], "H–C–H": [124]}, "centre's_charge_e": {"intrinsic": -0.5, "Bader": -0.12}, "centre's_intrinsic_spin_population": 0.96, "dipole_moment_D": 0.94, "highest_filled_level_eV": -6.31, "orbital_gap_eV": 4.38, "zero_point_energy_kJ_per_mol": 58.2, "entropy_at_298_K_J_per_mol_K": 260, "strongest_harmonic_infrared_bands_[cm⁻¹,km/mol]": [[163, 66], [724, 16], [1379, 15], [3188, 4], [3346, 1]], "atoms_Å": "C 0.000 0.000 0.000; H -0.168 0.486 -0.946; H -0.767 -0.190 0.732; Br 1.713 -0.546 0.391"}}, {"species": "H", "name": "hydrogen atom", "formula": "H", "smiles": "[H]", "spin": "doublet", "⟨S²⟩_in_ωB97M-V": 0.75}], "run_times": ["search over shapes, conformers and spins, with the learned potential OrbMol-v2, 2 runs (4 to 5 atoms): 12 to 15 s each on 4 vCPUs (AMD EPYC).", "PBE0-D3(BJ) relaxations and vibrations, in the DFT code, 3 runs (1 to 5 atoms): 4 to 86 s each on 4 vCPUs (AMD EPYC, Intel Xeon).", "single points in four functionals, with PBE0's charges and bond orders, in the DFT code, 3 runs (1 to 5 atoms): 7 to 37 s each on 4 vCPUs (AMD EPYC, Intel Xeon).", "CCSD(T) in a triple-zeta basis, and MP2 in a quadruple-zeta one, in the DFT code, 3 runs (1 to 5 atoms): 2 to 17 s each on 4 vCPUs (AMD EPYC).", "PBE0-D3(BJ) single points of the two unrelaxed fragments, in the DFT code (4 atoms): 4 s on 4 vCPUs (AMD EPYC)."]}